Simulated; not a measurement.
{"formula": "RbGa3", "space_group": "I-4m2", "property": "Raman spectrum", "method": {"name": "harmonic modes at Γ, from force constants, Born charges and Raman tensors by perturbation theory in r²SCAN, with Placzek's formula for a powder's areas at 532 nm and 300 K, off resonance", "program": "The DFT code, with our own scripts for the modes, their symmetries and their areas", "known_error": "In our tests on 40 insulators, half of 110 measured Raman lines were met within 1.4%, and nine in ten within 7%."}, "notes": ["Strongest means of largest area. Widths aren't calculated, and a narrow line may stand taller.", "Polar modes are given at their transverse frequencies, with only the Raman area that is scattered within about 15 cm⁻¹ of those. Their longitudinal and oblique waves scatter at other frequencies, and are left out of the lines, the total and the shares.", "Stability away from Γ wasn't calculated."], "caution": "Some of these results are doubtful; see the notes after them.", "structure": {"cell": {"a": 6.296, "c": 14.94}, "sites": [["Rb", "2a", 0, 0, 0], ["Rb", "4f", 0, 0.5, 0.1278], ["Ga", "2b", 0, 0, 0.5], ["Ga", "8i", 0.2071, 0, 0.2236], ["Ga", "8i", 0.3068, 0, 0.3911]], "relaxed_in": "r²SCAN", "starting_structure": "a calculated one from the Materials Project"}, "values": {"lines_allowed_by_symmetry": 22, "strongest_line_cm-1": null, "strongest_line_percent_of_area": null, "strongest_line_efficiency_1e-9_per_cm_per_sr": null, "total_efficiency_1e-9_per_cm_per_sr": null, "lines": [{"frequency_cm-1": 56, "symmetry": "E", "area_percent_of_strongest": null, "kinetic_energy_and_motion": "Rb 83%, Ga 17%"}, {"frequency_cm-1": 67, "symmetry": "B2", "area_percent_of_strongest": null, "kinetic_energy_and_motion": "Rb 82%, Ga 18%"}, {"frequency_cm-1": 72, "symmetry": "E", "area_percent_of_strongest": null, "kinetic_energy_and_motion": "Rb 57%, Ga 43%"}, {"frequency_cm-1": 74, "symmetry": "E", "area_percent_of_strongest": null, "kinetic_energy_and_motion": "Ga 94%"}, {"frequency_cm-1": 80, "symmetry": "E", "area_percent_of_strongest": null, "kinetic_energy_and_motion": "Ga 54%, Rb 46%"}, {"frequency_cm-1": 83, "symmetry": "A1", "area_percent_of_strongest": null, "kinetic_energy_and_motion": "Rb 94%"}, {"frequency_cm-1": 90, "symmetry": "E", "area_percent_of_strongest": null, "kinetic_energy_and_motion": "Ga 50%, Rb 50%"}, {"frequency_cm-1": 93, "symmetry": "B1", "area_percent_of_strongest": null, "kinetic_energy_and_motion": "Ga 100%"}, {"frequency_cm-1": 101, "symmetry": "B2", "area_percent_of_strongest": null, "kinetic_energy_and_motion": "Rb 86%"}, {"frequency_cm-1": 108, "symmetry": "E", "area_percent_of_strongest": null, "kinetic_energy_and_motion": "Ga 75%, Rb 25%"}, {"frequency_cm-1": 111, "symmetry": "A1", "area_percent_of_strongest": null, "kinetic_energy_and_motion": "Ga 95%"}, {"frequency_cm-1": 144, "symmetry": "E", "area_percent_of_strongest": null, "kinetic_energy_and_motion": "Ga 97%"}, {"frequency_cm-1": 146, "symmetry": "B1", "area_percent_of_strongest": null, "kinetic_energy_and_motion": "Ga 100%"}, {"frequency_cm-1": 155, "symmetry": "B2", "area_percent_of_strongest": null, "kinetic_energy_and_motion": "Ga 98%"}, {"frequency_cm-1": 157, "symmetry": "A1", "area_percent_of_strongest": null, "kinetic_energy_and_motion": "Ga 99%"}, {"frequency_cm-1": 174, "symmetry": "B2", "area_percent_of_strongest": null, "kinetic_energy_and_motion": "Ga 100%"}, {"frequency_cm-1": 180, "symmetry": "E", "area_percent_of_strongest": null, "kinetic_energy_and_motion": "Ga 100%"}, {"frequency_cm-1": 195, "symmetry": "B2", "area_percent_of_strongest": null, "kinetic_energy_and_motion": "Ga 99%"}, {"frequency_cm-1": 214, "symmetry": "E", "area_percent_of_strongest": null, "kinetic_energy_and_motion": "Ga 100%"}, {"frequency_cm-1": 231, "symmetry": "A1", "area_percent_of_strongest": null, "kinetic_energy_and_motion": "Ga 100%"}, {"frequency_cm-1": 255, "symmetry": "A1", "area_percent_of_strongest": null, "kinetic_energy_and_motion": "Ga 100%"}, {"frequency_cm-1": 269, "symmetry": "B2", "area_percent_of_strongest": null, "kinetic_energy_and_motion": "Ga 100%"}], "optical_modes_by_where_symmetry_allows_them": {"Raman": "5A1 + 2B1", "Raman and infrared": "6B2 + 9E", "neither Raman nor infrared": "2A2"}, "mean_electronic_permittivity": 25.69}, "ground_state": {"method": "r²SCAN", "program": "dft", "energy_above_hull_meV_per_atom": 0, "magnetic_order": "none"}, "notes_on_the_results": {"notes": ["In r²SCAN the least direct gap is only 0.60 eV, under our limit of 0.7 eV, below which a response of third order depends strongly on the gap, and may not be converged. So the lines' areas are unsettled, and nothing that rests on them counts as a value.", "By the unsettled areas, the line of largest area, at 111 cm⁻¹ and of symmetry A1, has an efficiency of 202106 × 10⁻⁹ per cm and steradian, and 24% of the area of all the transverse lines. Together, they have 833711 × 10⁻⁹ per cm and steradian.", "The line at 157 cm⁻¹ is 81% as strong as the strongest, so a small error could make them change places.", "In the vibration at 111 cm⁻¹, with the largest move of an atom taken as 0.1 Å, the first-order changes of length include −0.06 to +0.10 Å for Ga–Ga (2.43 to 2.80 Å long, and changing most at 2.80).", "For the three strongest lines by the unsettled areas, the sites with at least 15% of the kinetic energy are: Ga2 (53%) and Ga3 (42%) in the A1 line at 111 cm⁻¹; Ga2 (55%) and Ga3 (43%) in the A1 line at 157 cm⁻¹; Ga1 (66%) and Ga2 (22%) in the B2 line at 155 cm⁻¹. An element's sites are numbered in the structure's order.", "With a least direct gap of only 0.60 eV in r²SCAN, the Raman strengths are rough, and in our test a gap of 1.2 eV gave ZnO the wrong strongest line. They grow fast as a gap narrows, so any error in the gap shows in them, and a laser of 2.33 eV that is near the real gap, or above it, gives other strengths, by resonance.", "The remaining notes are on the crystal's structure and ground state.", "In r²SCAN, a gap as narrow as this crystal's is often half the real one, or less."]}, "run_times": {"this_property": ["r²SCAN DFPT Γ-point phonons, permittivity and Born charges with their ground state (12 atoms, 147 k-points, 10×10×10 k-mesh for the density and further k-points of its own for the field's response): 1.7 min on 16 vCPUs (AMD EPYC).", "r²SCAN DFPT Raman tensors and χ⁽²⁾ with their ground state (12 atoms, 4×4×4 k-mesh, 7×7×7 k-mesh for the density and further k-points of its own for the field's response): 59 min on 16 vCPUs (Intel Xeon).", "Together these used 16 vCPU-hours."]}}